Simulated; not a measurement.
{"formula": "Sb4As2Se3", "space_group": "C2/m", "property": "surface energy and work function", "of": {"face": "(0 0 1)", "termination": "As, with Sb at 0.73 Å beneath it as cut"}, "method": {"name": "r²SCAN+rVV10 on a slab", "program": "dft"}, "notes": ["The cut breaks 7.2 Sb–As (2.93 Å) bonds per nm², for the two new faces together.", "The slab is bare and stoichiometric. A learned potential (PET-OMat) chose its cut and starting positions, from which r²SCAN+rVV10 relaxed it, with its middle held.", "The values leave out spin–orbit coupling."], "caution": "Some of these results are doubtful; see the notes after them.", "structure": {"cell": {"a": 14.017, "b": 3.977, "c": 10.52, "beta": 121.88}, "sites": [["Sb", "4i", 0.184, 0, 0.32], ["Sb", "4i", 0.3969, 0, 0.1053], ["As", "4i", 0.4042, 0, 0.5988], ["Se", "2a", 0, 0, 0], ["Se", "4i", 0.1896, 0, 0.8053]], "relaxed_in": "r²SCAN+rVV10", "starting_structure": "a calculated one from the Alexandria database", "slab": {"atoms": 18, "thickness_A": 17.9, "surface_cell": {"a": 3.98, "b": 7.29, "gamma": 105.8}}}, "values": {"surface_energy_J_per_m2": null, "work_function_eV": null}, "ground_state": {"method": "r²SCAN+rVV10", "program": "dft", "energy_above_hull_meV_per_atom": 76, "magnetic_order": "none"}, "notes_on_the_results": {"notes": ["More than 3.5 Å below the face, neighbouring atoms move 0.5 Å against each other as the slab relaxes, so it may no longer be a piece of this crystal. So its figures are unreliable, and none is given as a value.", "The remaining notes are on the crystal's structure and ground state.", "The crystal's relaxation moved far from the starting structure.", "The ground state's bands, in r²SCAN+rVV10, touch or overlap only slightly, and that functional can close a real gap."], "on_the_method": {"known_error": "None applies, since it gives no value."}}, "run_times": {"this_property": ["The learned potential PET-OMat, first guess at the structure, which DFT may not use (9 atoms): 14 s on 4 vCPUs (AMD EPYC).", "The learned potential PET-OMat, screening and relaxations of candidate slabs, 3 runs (at most 112 atoms): from 28 s (1 face) to 4.8 min (17 faces) on 16 vCPUs, summing to 6.7 min.", "r²SCAN+rVV10 relaxation in a fixed cell, 4 runs (cell with vacuum): from 46 s (36 atoms, 20 k-points, 8 steps) to 2.7 min (54 atoms, 15 k-points, 9 steps) on 16 vCPUs, summing to 6.7 min.", "r²SCAN+rVV10 single point, 6 runs: from 47 s (18 atoms, 112 k-points, cell with vacuum) to 2.1 min (54 atoms, 35 k-points, cell with vacuum) on 16 vCPUs, summing to 7.7 min.", "r²SCAN+rVV10 single point (9 atoms, 896 k-points): 4 s on one H100 GPU.", "r²SCAN+rVV10 single point with band energies, 2 runs (cell with vacuum): 86 s (36 atoms, 42 k-points, bands at 15 k-points) and 2.9 min (54 atoms, 35 k-points, bands at 17 k-points) on 16 vCPUs.", "Together these used 6.8 vCPU-hours and 4 s of an H100.", "These runs were for 4 cuts of its faces together."]}}